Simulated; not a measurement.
{"formula": "Sr2PdCu4Sb3", "space_group": "P-4m2", "property": "Mössbauer parameters", "of": {"nucleus": "121Sb"}, "method": {"name": "r²SCAN", "program": "dft", "known_error": "In our tests its isomer shifts missed 16 measured ones by 0.5 mm/s on average, and its quadrupole couplings missed 83 measured ones of various elements, three of them Sb's, by 10% in the median."}, "notes": ["The parameters are for atoms at rest. Velocities are for the γ ray of 37.13 keV. The coupling is eQVzz, for the ground level's tabulated quadrupole moment Q of −543 mb (Stone, IAEA, INDC(NDS)-0833, 2021). A site's number counts its element's sites in the structure's order.", "The isomer shift is against InSb, from the density at the nucleus by a straight line that is fitted to the measured shifts of 16 sites. In our tests that line put InSb itself at +0.47 mm/s, and not at zero. How well it ranks similar crystals hasn't been tested.", "Spin–orbit coupling is left out, which can move the gradients at and beside Sb. In our tests it moved some heavy elements' by next to nothing, and Bi's in Bi₂Se₃ by over half."], "values": {"sites": {"Sb1": {"isomer_shift_mm_per_s": 1.18, "quadrupole_coupling_mm_per_s": 7.92, "Vzz_1e21_V_per_m2": -18.1, "asymmetry": 0, "Vzz_axis": "along c"}, "Sb2": {"isomer_shift_mm_per_s": 1.69, "quadrupole_coupling_mm_per_s": -1.36, "Vzz_1e21_V_per_m2": 3.1, "asymmetry": 0.1, "Vzz_axis": "along c (towards a neighbouring Cu)"}}, "mean_isomer_shift_mm_per_s": 1.52}, "structure": {"cell": {"a": 4.428, "c": 10.719}, "sites": [["Sr", "2g", 0, 0.5, 0.2471], ["Pd", "1a", 0, 0, 0], ["Cu", "1c", 0.5, 0.5, 0.5], ["Cu", "1d", 0, 0, 0.5], ["Cu", "2g", 0, 0.5, 0.8734], ["Sb", "1b", 0.5, 0.5, 0], ["Sb", "2g", 0, 0.5, 0.634]], "relaxed_in": "r²SCAN", "starting_structure": "a calculated one from the Alexandria database"}, "ground_state": {"method": "r²SCAN", "program": "dft", "energy_above_hull_meV_per_atom": 65, "magnetic_order": "none"}, "notes_on_the_results": {"notes": ["By Löwdin's projections, Sb1's valence shell holds 1.56 s and 3.84 p electrons, of which the p orbital along the axis of Vzz holds 1.36 electrons, and the two across it 1.24 each on average; Sb2's valence shell holds 1.54 s and 4.03 p electrons, of which the p orbital along the axis of Vzz holds 1.33 electrons, and the two across it 1.35 each on average. These counts move charge from anions to cations, so they compare only between sites with like neighbours, and to about 0.03 electron. In our tests an imbalance of under 0.2 electron followed the gradient poorly. In a few test crystals an s electron was worth about −19 mm/s of shift, and a p electron +1."]}, "run_times": {"this_property": ["r²SCAN single point with electric field gradients (10 atoms, 1,960 k-points): 28 s on 16 vCPUs (AMD EPYC).", "r²SCAN single point with electric field gradients (10 atoms, 864 k-points): 1.9 min on 4 vCPUs (Intel Xeon).", "r²SCAN single point (10 atoms, 432 k-points): 2.2 min on 4 vCPUs (Intel Xeon).", "Together these used 24 vCPU-minutes."]}}